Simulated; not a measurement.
{"film": "amorphous Ga–Zn oxide (Ga:Zn = 2:1)", "defect": "an oxygen vacancy", "series": "Oxygen vacancies in amorphous Ga–Zn oxide (Ga:Zn = 2:1), from site to site", "method": "Plane-wave PAW DFT in our DFT code, at the one k-point (¼, ¼, ¼) and at the film's own fixed lattice. r²SCAN found the structures, with the middle of a smooth cutoff at 330 eV in the searches and then at 540 eV. HSE06, DD-PBE0 and HISS are single points at those structures, at 510 eV. DD-PBE0 has 1/ε∞ = 0.313 of exact exchange, by the film's calculated ε∞, and HISS is a double range-separated hybrid. An even number of electrons was relaxed without spin, and then tested for a lower magnetic state in r²SCAN, but in the hybrids only at saddles with a narrow gap. \"HSE06, relaxed\" is no single point, but has each structure converged again in HSE06. At each charge DFT relaxed starting structures about the site, and for a full shell that stayed there a learned potential proposed more. The lowest form at the site was taken, which needn't be the lowest in the cell. Where hops were searched, it then settled, step by step, into any lower minimum that it reaches with its electrons kept, either over less than 0.2 eV or, if that minimum is no hop away, by a way no higher than its lowest hop. Values are for the settled form unless they say otherwise. A vacancy lies at that O site of the perfect film which is left over when all O are matched to those by the least movement, so it can move while trapped electrons stay on some of the same metals. An ionised one often settles at another site, and its main level then includes that move. Annealing, which wasn't done, would let an ionised one find lower sites and the glass close up further about it, and so raise its levels. A formation energy has the Fermi level at the conduction edge, counts O from ½O₂ and H from ½H₂ at rest, and has Kumagai and Oba's correction for a charge's images. A level (q/q′) is the Fermi level at which those charges tie. Levels are counted from the same method's conduction edge in the perfect cell, with its atoms at rest, so a negative one is in the gap and a positive one in the band. That edge is at Γ, from a 2×2×2 mesh. Electrons that spread over more than a quarter of the atoms are the band's, and give no value. Atoms' shares and charges, lengths and harmonic wavenumbers are r²SCAN's. A free energy adds the ideal gas and three modes for each atom that comes or goes, and no other change in the film's vibrations or edges. To see whether the glass itself had relaxed, each full shell's form was undone, with any missing O put back in the best of up to 25 holes. A form one hop away wasn't, and may include such a gain. It's the end of one of the lowest few hops, and others may end lower. In, Ga and Zn count as bonded to O within 2.65, 2.35 and 2.5 Å, and to H within 2.45, 2.2 and 2.25. A bond to O is broken or made if it passes that by 0.15 Å on both sides. Coordinates are in Å from the O, the vacant site, the H or the middle of two H.", "film's_making": "The film is modelled by 8 cubic, periodic and stoichiometric cells of 168 atoms, with no surface and no hydrogen of their own. A learned potential cooled each from a melt, at 10 K/ps from 1,900 to 700 K, at no pressure. r²SCAN relaxed the cells to zero pressure, though a cube keeps a shear stress of about 1 GPa, and aged them: it put a vacancy (neutral, and +2) or a proton at each O, or a hydride beside each metal atom, relaxed, undid that and relaxed again, and kept any form that was over 0.04 eV lower with no O–O or metal–metal bond. A wider search can still find lower ones. A sputtered or ALD film isn't made so, and its structure may differ.", "known_errors": "At 34 sites r²SCAN's search was repeated with twice the effort and another seed. Of their 60 forms, 49 kept their energy within 0.05 eV. Seven came out lower, by up to 0.4 eV (about 30% of r²SCAN's gap), and four higher, by up to 0.75. Forms in five compositions were relaxed again in cells eight times as large, in r²SCAN at the lower cutoff and with no new search. Some bare vacancies then gave their electrons to the band, and fell by 0.4 to 1.5 eV (30% of r²SCAN's gap or more), so the small cell can hold forms that a film wouldn't. They were all three neutral ones whose filled level lay within 0.3 eV of the conduction edge, three of 13 from there to 0.7, and seven of nine at +1 within 0.6, but none of 13 deeper forms. With electrons kept at the defect, 39 levels moved by 0.05 eV (root mean square; 4% of that gap), and 81 formation energies by 0.06, but 20 others, in which more than five atoms move over 0.5 Å, by 0.18 (15%). At the same structures, 16 r²SCAN levels differed in VASP by 0.04 eV, and 40 formation energies by 0.07 (root mean squares; 3 and 5% of the gap). From each method's conduction edge, 29 levels lay on average 0.57 eV higher in r²SCAN than in the RPA with G₀W₀'s edge, and 0.40 higher in HSE06 (19 and 14% of G₀W₀'s gap). DD-PBE0's and HISS's differed from the RPA's by 2 and 5% of it (root mean squares), though their gaps are 17% wider. Where the ionised vacancy barely stays at its site, how far it settles depends on the search. ", "lab_check": "We found no measured thermodynamic level or formation energy of this defect in an amorphous film, so those and their trends with composition are unchecked. In crystalline ZnO, each method makes the vacancy deep, with no stable +1 charge, as is observed. Its filled level's depth there was 32% (1.0 eV) less than its absorption peak's energy in HSE06, which misses our bar of 0.8 eV, and 9 to 11% less in DD-PBE0 and HISS. With no bar set, 53 neutral vacancies' filled levels in amorphous InGaZnO₄ were compared with the mean optical depths of states in two sorts of transistor, which were put down to vacancies only by comparison with DFT. On average HSE06's were 17 and 31% too shallow, DD-PBE0's 36 and 13% too deep, and HISS's within 15%. HSE06's gap of amorphous InGaZnO₄ is 21% under measured ones, and DD-PBE0's and HISS's are 8 to 9% over.", "cell": {"atoms": "Ga48 Zn24 O96", "side_Å": 12.69, "film's_density_g/cm³": 5.08}, "site": "cell 3, site 103 (Ga2Zn), an O that was chosen at random, apart from its cell's others", "that_O_in_the_perfect_film": {"its_metals_(and_how_many_O_each_has)": "Ga at 1.83 Å (4 O), Ga at 1.85 Å (5 O), Zn at 2.13 Å (6 O)", "Bader_charge_e": -1.33, "electron's_potential_energy_over_the_mean_at_O_eV": 0.28, "atoms_within_3.5_Å_xyz": "O 0.00 0.00 0.00; Ga -0.57 -1.74 0.09; Ga -0.24 1.65 0.81; Zn 2.01 0.62 -0.32; O 1.71 1.54 1.48; O 0.71 2.55 -0.76; O -1.27 -1.89 -1.61; Ga -1.99 -0.27 -2.05; O -0.66 1.31 2.62; O 0.77 -2.97 0.49; O 2.92 -1.09 0.00; O -3.07 0.12 -0.58; O -1.12 1.27 -2.67; O -1.76 2.63 0.37; O 1.84 0.62 -2.56; Ga 0.56 2.02 -2.54; O -1.64 -2.47 1.49; Ga 2.18 -2.09 1.38; Zn 1.10 0.63 3.11; O 1.31 -1.30 2.85"}, "cell's_gap_eV": {"r²SCAN": 1.63, "HSE06": 2.83, "DD-PBE0": 4.18, "HISS": 3.8, "HSE06, relaxed": 2.89}, "calculated_static_permittivity_in_the_correction": 10.4, "charges": [{"charge": "+2", "starting_structures": "30, of which 2 went to another place or bonding", "film's_change": {"furthest_move": "Ga by 1.17 Å", "move_over_0.5_Å": "3 Ga, 3 Zn and 7 O", "bonds_broken": "1 Ga–O and 1 Zn–O", "bonds_made": "4 Ga–O and 3 Zn–O"}, "atoms_within_3.5_Å_xyz": "Zn 2.27 0.85 -0.21; Ga -0.10 2.30 1.04; O -1.00 -1.80 -1.65; O 0.85 2.49 -0.72; Ga -1.91 -0.28 -2.05; O 1.74 1.60 1.54; O 2.69 -1.00 -0.12; O -2.84 0.13 -0.52; Ga -0.62 -2.86 -0.23; O 0.99 -1.28 2.46; O -0.70 1.41 2.53; O -1.04 1.26 -2.65; O 1.90 0.61 -2.56; Zn 0.99 0.53 3.07; Ga 2.17 -2.09 1.28; Ga 0.63 1.98 -2.54; O -1.71 2.88 0.22; O 1.06 -3.26 0.32", "formation_energy_eV": {"r²SCAN": 4.76, "HSE06": 5.14, "DD-PBE0": 6.35, "HISS": 6.31, "HSE06, relaxed": 5.19}, "of_which_the_images'_correction_in_r²SCAN_eV": 0.42, "a_lower_form_one_hop_away": {"hop": "the vacancy moves", "barrier_in_r²SCAN_eV": 0.5, "formation_energy_eV": {"r²SCAN": 4.34, "HSE06": 4.71, "DD-PBE0": 5.92, "HISS": 5.84, "HSE06, relaxed": 4.75}}}, {"charge": "+1", "starting_structures": "4, of which 2 gave electrons to the conduction band", "trapped_electrons": {"of_the_highest_filled_level": "Ga with 3 O has 40% (and gains 0.57 e)"}, "film's_change": {"furthest_move": "Ga by 0.59 Å", "move_over_0.5_Å": "1 Ga", "bonds_made": "1 Ga–O"}, "trapped_electrons'_Kohn–Sham_level_eV": {"r²SCAN": -0.89, "HSE06": -1.47, "DD-PBE0": -2.63, "HISS": -2.06, "HSE06, relaxed": -1.52}, "formation_energy_eV": {"r²SCAN": 5.15, "HSE06": 5.32, "DD-PBE0": 6.0, "HISS": 6.15, "HSE06, relaxed": 5.34}, "of_which_the_images'_correction_in_r²SCAN_eV": 0.14}, {"charge": "0", "starting_structures": "30, of which 3 gave electrons to the conduction band", "trapped_electrons": {"in_a_bond_whose_level_is_mixed_with_r²SCAN's_highest_valence_state,_or_lies_under_it": "Ga with 3 O (and gains 0.59 e), Ga with 4 O (and gains 0.68 e)", "closest_of_those_metals": "Ga–Ga at 2.62 Å, against 3.48 in the perfect film"}, "film's_change": {"furthest_move": "Ga by 0.49 Å"}, "atoms_within_3.5_Å_xyz": "Ga -0.37 1.17 0.82; Ga -0.55 -1.37 0.24; Zn 2.15 0.85 -0.34; O -1.09 -1.72 -1.54; O 0.75 2.36 -0.80; O 1.73 1.47 1.50; O 0.72 -2.72 0.56; Ga -2.04 -0.28 -2.09; O 2.83 -0.97 -0.02; O -1.72 2.44 0.40; O -0.64 1.22 2.70; O -1.15 1.27 -2.67; O -3.12 0.09 -0.62; O 1.86 0.60 -2.57; O -1.67 -2.37 1.48; Ga 2.20 -1.98 1.43; Ga 0.56 1.97 -2.64; Zn 1.16 0.70 3.21", "trapped_electrons'_Kohn–Sham_level_eV": {"HSE06": -2.88, "DD-PBE0": -4.09, "HISS": -3.6, "HSE06, relaxed": -2.86}, "formation_energy_eV": {"r²SCAN": 4.01, "HSE06": 3.83, "DD-PBE0": 3.95, "HISS": 4.23, "HSE06, relaxed": 3.83}, "a_lower_form_one_hop_away": {"hop": "the vacancy moves", "barrier_in_r²SCAN_eV": 2.6, "formation_energy_eV": {"r²SCAN": 3.91, "HSE06": 3.77, "DD-PBE0": 3.91, "HISS": 4.21, "HSE06, relaxed": 3.77}}}], "level_(+2/0)_from_the_conduction_edge_eV": {"r²SCAN": -0.37, "HSE06": -0.65, "DD-PBE0": -1.2, "HISS": -1.04, "HSE06, relaxed": -0.68}, "that_level_with_the_lower_forms_one_hop_away_eV": {"r²SCAN": -0.21, "HSE06": -0.47, "DD-PBE0": -1.01, "HISS": -0.82, "HSE06, relaxed": -0.49}, "stable_charge_at_the_conduction_edge,_before_any_hop": {"r²SCAN": "0", "HSE06": "0", "DD-PBE0": "0", "HISS": "0", "HSE06, relaxed": "0"}, "those_methods_agree_on_it": true, "levels_with_every_charge_at_the_chosen_site_eV": {"(+2/+1)": {"r²SCAN": 0.4, "HSE06": 0.19, "DD-PBE0": -0.36, "HISS": -0.16, "HSE06, relaxed": 0.16}, "(+1/0)": {"r²SCAN": -1.15, "HSE06": -1.49, "DD-PBE0": -2.04, "HISS": -1.91, "HSE06, relaxed": -1.52}}, "correlation_energy_U_there,_the_second_electron's_level_less_the_first's_eV": {"r²SCAN": -1.54, "HSE06": -1.68, "DD-PBE0": -1.68, "HISS": -1.75, "HSE06, relaxed": -1.68}, "note_on_the_runs": "A run of rough relaxations has up to four, with the time of all and the steps of the longest.", "run_times": ["rough r²SCAN relaxations of a search, in our DFT code, 29 runs (167 to 168 atoms): 66 to 1,317 s each on 4 vCPUs (AMD EPYC, Intel Xeon).", "relaxations with a learned potential, and not DFT, 2 runs (167 atoms): 5 to 6 s each on one shared H100.", "r²SCAN relaxation and single point, in our DFT code, 4 runs (167 to 168 atoms): 313 to 594 s each on 8 vCPUs (Intel Xeon).", "single points in HSE06, DD-PBE0, HISS, with the search for lower states, in our DFT code, 4 runs (167 to 168 atoms): 37 to 138 s each on one H100.", "HSE06 relaxation and single point, in our DFT code, 4 runs (167 to 168 atoms): 20 to 57 s each on one H100.", "the molecule O₂ in each method, in our DFT code (2 atoms): 43 s on one H200.", "r²SCAN force constants by finite differences, in our DFT code (168 atoms): 197 s on 8 vCPUs (AMD EPYC).", "single points in r²SCAN, HSE06, DD-PBE0, HISS, with the search for lower states, in our DFT code (168 atoms): 125 s on one H100.", "single points in HSE06, with the search for lower states, in our DFT code (168 atoms): 35 s on one H100."]}